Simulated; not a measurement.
{"formula": "Sc4Rh2CuZn", "space_group": "R-3m", "property": "optical response and colour of a metal", "method": {"name": "r²SCAN", "program": "dft", "known_error": "In our tests on 21 metals, its reflectance near 633 nm missed the measured one by 4 percentage points in the median, but by 19 to 28 in copper, TiN and AuAl₂, and in an earlier test by 38 in VN."}, "notes": ["The spectrum is that of independent particles, without local fields or spin–orbit coupling. The free electrons' damping isn't calculated, but taken as 0.1 eV. The transitions between bands are smeared by 0.1 eV, and their lifetimes, which would smooth peaks and dips, are left out.", "A reflectance is a flat surface's at normal incidence, and the colour is that of its mirror reflection in daylight. They and ε are means over polarisations. The film is free-standing and has that mean ε, and the sunlight is AM1.5G. The sphere is far smaller than the wavelength, and a value for a range is a mean over photon energy. The dip is the lowest clear local minimum from 390 to 750 nm, and its place is only rough.", "The lowest plasmon is taken as the first energy at which ε₁ rises through zero with an ε₂ under 2, or under 5 if that zero is sharp. The strongest peak of energy loss can lie far higher. Over 8 eV ε₁ often grazes zero, so the plasmon can be many eV wide, and another zero could have counted. Its energy hasn't been tested against measurement."], "structure": {"cell": {"a": 4.594, "c": 22.499}, "sites": [["Sc", "6c", 0, 0, 0.1232], ["Sc", "6c", 0, 0, 0.3733], ["Rh", "6c", 0, 0, 0.2496], ["Cu", "3a", 0, 0, 0], ["Zn", "3b", 0, 0, 0.5]], "relaxed_in": "r²SCAN", "starting_structure": "a calculated one from the Alexandria database"}, "values": {"unscreened_plasma_energy_of_free_electrons_eV": 5.26, "least_unscreened_plasma_energy_over_polarisations_eV": 5.11, "polarisation_of_plasmon_and_onset": "none, as they are those of the mean ε", "lowest_plasmon_eV": 13.33, "interband_onset_eV": null, "reflectance_percent": {"450 nm": 34, "550 nm": 36, "633 nm": 42, "650 nm": 43}, "permittivity_at_633_nm": {"ε1": -1.0, "ε2": 8.3}, "dip_in_reflectance": {"wavelength_nm": 430, "reflectance_percent": 34}, "interband_ε2": {"0.5 eV": 87, "0.75 eV": 34, "1 eV": 17, "1.25 eV": 8.7, "1.5 eV": 6.9, "2 eV": 7.9, "3 eV": 8.8, "5 eV": 11}, "plasmonic_quality_−ε1/ε2_at_633_nm": 0.12, "colour_CIELAB": {"L*": 67, "a*": 4, "b*": 3, "C*": 5}, "sunlight_absorbed_by_an_opaque_piece_percent": 41, "daylight_through_a_10_nm_film_percent": 47, "width_of_hyperbolic_range_eV": 0.0, "absorption_of_a_small_sphere_in_water_um2_per_um3": {"400 to 700 nm": 21, "700 to 1350 nm": 9.2}, "mean_interband_ε2_from_800_to_2500_nm": 25}, "ground_state": {"method": "r²SCAN", "program": "dft", "energy_above_hull_meV_per_atom": 29, "magnetic_order": "none"}, "notes_on_the_results": {"notes": ["The free electrons' plasma energy is 5.26 eV (5.3 across c and 5.1 along c). The mean ε₁ first rises through zero at 2.09 eV, but with an ε₂ of 8.0 that is too damped to count as a plasmon. The lowest zero that is sharp, or has little loss, is the plasmon at 13.33 eV.", "Up to 8 eV, the mean ε₂ of the transitions between bands has a local peak of 14 at 3.7 eV. It is already over 1 at 0.3 eV, the lowest energy that is looked at, so no onset is given. A clear window, in which it stays under 1 just above the plasmon, is looked for only where the plasmon lies under 5 eV.", "Between 0.5 and 5 eV, a small sphere of it in water absorbs with its most prominent peak at 1.79 eV, where its cross-section for each volume is 24 μm² per μm³ and ε is −3.0 + 7.8i. By 5 eV that cross-section has risen further, to 49. The sphere's plasmon needs ε₁ near −3.5 and a small ε₂."]}, "run_times": {"this_property": ["r²SCAN single point with independent-particle optics (8 atoms, 500 k-points, 127 bands, k·p interpolation between the k-points): 92 s on 4 vCPUs (AMD EPYC)."]}}